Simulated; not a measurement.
{"formula": "Ba2Ir3", "space_group": "Cmce", "property": "orbital make-up of the electronic states", "method": {"name": "r²SCAN, with Löwdin's projections of the states", "program": "our DFT code", "known_error": "In our tests on 61 crystals, our DFT code and VASP agreed within 0.05 eV on a centre and 1 point on a share nine times in ten, but another choice of orbitals often changes a share by 10 to 60% of itself, and typically moves a centre by 0.1 eV, or by 0.3 for an early metal's d and 0.7 for a metal's p."}, "notes": ["Our DFT code projects the states on free atoms' orbitals, made orthogonal by Löwdin's method, and our own script averages over energy, so counts and shares are approximate.", "A shell's centre is the mean energy of the middle 80% of its filled states, over all its element's atoms, and its marks are the means around their 10% and 90% points. Its count includes its share of the bonds, so a formally empty shell has one too.", "Energies are from the Fermi level, and states are counted down to −12 eV, or −17 for Ba 5p. A shell may have gaps between its marks, so its centre is a mean and needn't be a level. Weight in a distant band can pull a mark far out, and the centre too.", "Densities of states are of both spins, and are converged to about 5%, except beside narrow peaks and in dips. Those at the Fermi level are averaged over about 0.1 eV, so beside a steep edge they take in its tail.", "The rest of the states lies in shells that aren't named, such as most elements' outer s, or in no orbital, as between the atoms. Most metals' empty p shells aren't projected on, so their neighbours' counts and shares take in part of that weight.", "The empty d shell of Ba is projected on for the shares, and not for the counts.", "The d shell of Ba is wide enough to take in part of the neighbours' states, so its weight at the Fermi level can be too high.", "These states are calculated without spin–orbit coupling, which would split Ba 5p and Ir 5d."], "caution": "The crystal's structure or ground state is in some doubt; see the notes after the results.", "structure": {"cell": {"a": 5.182, "b": 11.478, "c": 8.369}, "sites": [["Ba", "8f", 0, 0.156, 0.4086], ["Ir", "4a", 0, 0, 0], ["Ir", "8e", 0.25, 0.4227, 0.25]], "relaxed_in": "r²SCAN", "starting_structure": "a calculated one from the Alexandria database"}, "values": {"filled_shells": {"Ba 5p": {"electrons_per_atom": 6.0, "centre_eV": -13.49, "lower_mark_eV": -14.1, "upper_mark_eV": -12.8}, "Ir 5d": {"electrons_per_atom": 8.2, "centre_eV": -2.55, "lower_mark_eV": -4.6, "upper_mark_eV": -0.7}}, "states_at_the_fermi_level_per_eV_per_atom": 0.53, "mean_states_per_eV_per_atom_in_ranges_from_the_fermi_level": {"−1.5 to 0 eV": 0.96, "−0.3 to 0 eV": 0.6, "0 to 0.3 eV": 0.77, "0 to 1.5 eV": 0.65}, "shares_at_the_fermi_level_percent": {"Ir 5d": 81, "Ba 5d": 10, "the rest": 10}, "states_at_the_fermi_level_per_eV_per_atom_of_its_element": {"Ba 5d": 0.13, "Ir 5d": 0.71}}, "ground_state": {"method": "r²SCAN", "program": "our DFT code", "energy_above_hull_meV_per_atom": 93, "magnetic_order": "none"}, "notes_on_the_results": {"notes": ["Within 1.5 eV of the Fermi level the density of states, per eV and atom and averaged over about 0.1 eV, is highest (1.19) at −0.85 eV. Within 1.5 eV of the Fermi level it is lowest (0.44) at +0.90 eV.", "The remaining notes are on the crystal's structure and ground state.", "Learned potentials relaxed some other structures of this formula and put them higher, and DFT didn't calculate them, so one may still be lower."]}, "run_times": {"this_property": ["Our DFT code, r²SCAN single point with density of states, 2 runs (10 atoms, 320 k-points, 1,568-point k-mesh for the density of states): 28 to 45 s each on 16 vCPUs (AMD EPYC).", "Of these, the runs added for the analysis of the shells (methods run: r²SCAN) used 7.5 vCPU-minutes.", "Of these, the runs added for the analysis of the Fermi level (methods run: r²SCAN) used 12 vCPU-minutes.", "A calculation may also rest on runs that weren't added for it."]}}